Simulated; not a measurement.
{"formula": "RbSi", "space_group": "I4_1/acd", "property": "orbital make-up of the electronic states", "method": {"name": "r²SCAN, with Löwdin's projections of the states", "program": "our DFT code", "known_error": "In our tests on 61 crystals, our DFT code and VASP agreed within 0.05 eV on a centre and 1 point on a share nine times in ten, but another choice of orbitals often changes a share by 10 to 60% of itself, and typically moves a centre by 0.1 eV, or by 0.3 for an early metal's d and 0.7 for a metal's p."}, "notes": ["Our DFT code projects the states on free atoms' orbitals, made orthogonal by Löwdin's method, and our own script averages over energy, so counts and shares are approximate.", "A shell's centre is the mean energy of the middle 80% of its filled states, over all its element's atoms, and its marks are the means around their 10% and 90% points. Its count includes its share of the bonds, so a formally empty shell has one too.", "Energies are from the valence-band top, and states are counted down to −17 eV. A shell may have gaps between its marks, so its centre is a mean and needn't be a level. Weight in a distant band can pull a mark far out, and the centre too.", "The shares of the highest filled and the lowest empty state are means over any states that are degenerate with them. Those within 0.3 eV can differ, since a flatter band nearby can outweigh that state.", "These states are calculated without spin–orbit coupling, which would split Rb 4p.", "The remaining notes are on the crystal's structure and ground state.", "A real form can lie above another if it is made at high pressure or temperature. DFT can also misrank two forms, as r²SCAN puts rutile above anatase, and hcp Co above bcc.", "The gap in r²SCAN is typically 20 to 30% too narrow, by our tests."], "caution": "Some of these results are doubtful; see the notes after them.", "values": {"filled_shells": {"Rb 4p": {"electrons_per_atom": 6.0, "centre_eV": -12.19, "lower_mark_eV": -12.6, "upper_mark_eV": -11.9}, "Si 3p": {"electrons_per_atom": 3.1, "centre_eV": -1.6, "lower_mark_eV": -6.8, "upper_mark_eV": -0.3}}, "shares_within_0.3_eV_of_the_valence_band_top_percent": {"Si 3p": 93, "the rest": 7}, "shares_within_0.3_eV_of_the_conduction_band_bottom_percent": {"Si 3p": 22, "the rest": 78}, "shares_of_the_highest_filled_state_percent": {"Si 3p": 96, "the rest": 4}, "shares_of_the_lowest_empty_state_percent": {"Si 3p": 11, "the rest": 89}}, "structure": {"origin_choice": 2, "cell": {"a": 10.97, "c": 17.865}, "sites": [["Rb", "16e", 0.1436, 0, 0.25], ["Rb", "16f", 0.1208, 0.3708, 0.125], ["Si", "32g", 0.0592, 0.1566, 0.4225]], "relaxed_in": "r²SCAN", "starting_structure": "a calculated one from the Materials Project"}, "ground_state": {"method": "r²SCAN", "program": "our DFT code", "energy_above_hull_meV_per_atom": 13, "magnetic_order": "none"}, "notes_on_the_results": {"notes": ["The highest energy at which Rb 4p holds most of the states is −11.87 eV, and the next band begins 1.10 eV above that.", "The rest of the states lies in shells that aren't named, such as most elements' outer s, or in no orbital, as between the atoms. At the conduction-band bottom it is so large that the named shells are a poor description. Most metals' empty p shells aren't projected on, so their neighbours' counts and shares take in part of that weight.", "The remaining notes are on the crystal's structure and ground state.", "The crystal lies 13 meV per atom above another structure of this formula, a measured one (COD 8102922) in space group P-43n."]}, "run_times": {"this_property": ["Our DFT code, r²SCAN single point with density of states (32 atoms, 3×3×3 k-mesh, 7×7×7 k-mesh for the density of states): 56 s on 16 vCPUs (AMD EPYC)."]}}